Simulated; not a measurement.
{"material": "amorphous As₂₇Ge₅Se₆₈", "family": "selector and phase-change alloys", "design": {"base": "Se", "second": "Ge", "second_percent": 5, "third": "As", "third_percent": 27, "fourth": null, "fourth_percent": 0}, "nominal_atomic_percent": {"As": 27.0, "Ge": 5.0, "Se": 68.0}, "method": "One cell of this glass, which learned potentials quenched from the melt and DFT then relaxed. One cell's values scatter about the glass's. The melts were cooled under a load, which was chosen to bring six trial glasses near their measured densities. So fast a quench leaves more disorder than a real glass has, and the composition may really crystallise or unmix. VASP then calculated the cells in r²SCAN+rVV10 at one k-point, without spin. A learned potential proposes how the ions follow a strain or a field, and directions in which it slides are pinned. That can leave one cell's modulus a fifth too high. The moduli are Voigt's averages, an upper bound. Neighbours are counted within 0.4 Å of the sum of their covalent radii but not across four-membered rings, and their means are over the atoms. The mean bond length averages each kind of bond's median. The formation energy is from the elements' crystals and molecules, with no correction. The electrons' responses are plain r²SCAN's. The spectrum is of independent electrons on a finer mesh, with the empty bands raised by HSE06's shift. Tauc's line is fitted where α is 100,000 to 400,000 per cm. The index is at 1550 nm, from that spectrum alone. The index leaves out the defects' absorption, below the Tauc gap or under 0.25 eV in r²SCAN. A nearly gapless cell's index can be a fifth from the others'.", "check_against_measurements": {"summary": "Against measurements on chalcogenide films and glasses, this method's mean error, and its root-mean-square error in a change, were: density 3% low and 4% (32 cases, and 1 with no value); Young's modulus 14% low and 20% (32 cases); index 7% high and 11% (18 cases); dielectric constant κ 4% high and 24% (8 cases, and 2 with no value); Tauc gap 22% low and 29% (27 cases). Over amorphous materials of all sorts, they were 1% high and 2% for 50 bond lengths, and 1% high and 13% for 53 coordination numbers. Between like materials the Tauc gap did no better than predicting no change. There were too few cases to judge dielectric constant κ. No formation energy or thermal conductivity was compared.", "properties": {"density": {"bar": "met", "least_change_taken_as_resolved": "10%"}, "Young's modulus": {"bar": "missed, with an error in a change of 20%, against a bar of 13% and 44% for predicting no change", "least_change_taken_as_resolved": "22%"}, "refractive index": {"bar": "missed, with an error in a change of 11%, against a bar of 3.5% and 22% for predicting no change", "least_change_taken_as_resolved": "13%"}, "mean bond length": {"bar": "missed, with an error in a change of 2.7% among films, against a bar of 2% and 22% for predicting no change", "least_change_taken_as_resolved": "4%"}, "mean coordination number": {"bar": "missed, with an error in a change of 13% (15% among films), against a bar of 10% and 69% for predicting no change", "least_change_taken_as_resolved": "17%"}}, "failed": {"Tauc gap, between like materials": "an error in a change of 29%, against a bar of 9% and 24% for predicting no change"}}, "atoms_in_the_cell": {"As": 26, "Ge": 5, "Se": 66}, "density_g_per_cm3": 4.31, "youngs_modulus_gpa": 14.648, "mean_coordination": 2.371, "mean_bond_length_angstrom": 2.405, "formation_energy_ev_per_atom": -0.037, "static_dielectric_constant": 8.724, "refractive_index": 2.691, "tauc_gap_ev": 1.774, "bulk_modulus_gpa": 12.073, "shear_modulus_gpa": 5.643, "electronic_dielectric_constant": 6.933, "hse06_gap_between_levels_at_gamma_ev": 1.761, "failures": [], "structure_from_the_learned_potential": {"cubic_cell_side_angstrom": 14.176, "positions_angstrom": {"As": [[6.769, 3.433, 10.18], [9.431, 12.528, 6.104], [0.914, 3.366, 3.083], [10.625, 2.84, 8.137], [5.05, 12.895, 12.105], [3.879, 4.336, 12.156], [12.151, 11.611, 8.794], [10.764, 0.249, 12.2], [12.12, 9.083, 2.907], [1.415, 4.297, 9.439], [2.5, 0.304, 3.935], [6.329, 4.002, 3.355], [8.075, 10.342, 12.998], [0.152, 9.102, 1.773], [7.286, 7.81, 6.336], [13.986, 1.774, 10.13], [11.14, 8.012, 12.13], [4.582, 6.471, 0.618], [8.917, 9.468, 9.859], [12.667, 0.81, 0.492], [1.769, 10.851, 4.598], [12.956, 8.509, 5.182], [12.471, 5.363, 6.56], [6.221, 11.692, 2.309], [6.64, 0.893, 7.235], [1.748, 12.707, 9.936]], "Ge": [[5.233, 11.286, 5.63], [7.426, 7.915, 2.838], [9.524, 10.9, 2.113], [3.661, 11.558, 8.898], [0.945, 9.612, 8.919]], "Se": [[12.312, 3.46, 9.767], [11.966, 1.294, 2.734], [5.874, 7.226, 4.513], [0.744, 5.08, 11.625], [7.483, 4.864, 1.434], [3.698, 2.266, 4.84], [9.689, 9.359, 0.347], [4.495, 12.941, 1.194], [6.253, 1.154, 9.621], [3.957, 9.964, 4.122], [0.968, 10.676, 11.044], [11.372, 13.003, 14.069], [12.758, 3.461, 2.325], [10.383, 10.723, 7.379], [6.164, 6.375, 7.987], [11.239, 5.649, 12.639], [11.078, 2.203, 13.526], [11.45, 13.801, 5.903], [12.991, 14.032, 11.234], [1.16, 8.536, 4.848], [13.528, 8.101, 12.587], [4.135, 11.325, 13.691], [2.777, 7.853, 13.954], [9.462, 11.361, 11.268], [12.972, 6.2, 4.371], [4.964, 2.731, 1.802], [14.079, 7.455, 8.723], [9.048, 3.06, 10.929], [6.557, 9.994, 7.182], [10.281, 6.311, 6.65], [7.775, 3.026, 6.623], [7.911, 8.281, 11.772], [0.542, 2.808, 12.248], [6.846, 1.268, 1.593], [6.264, 12.982, 4.322], [8.434, 9.77, 3.926], [11.638, 11.438, 3.024], [12.032, 13.946, 8.193], [9.832, 5.127, 8.644], [5.959, 3.145, 12.444], [9.042, 4.88, 12.501], [11.035, 8.26, 9.731], [0.626, 0.167, 5.46], [5.956, 8.442, 1.044], [1.024, 11.261, 2.325], [8.407, 13.64, 7.986], [11.656, 3.169, 5.974], [3.615, 3.522, 9.914], [9.055, 6.236, 2.496], [7.662, 2.025, 3.752], [8.232, 12.752, 1.374], [2.884, 2.248, 7.056], [3.014, 14.007, 11.45], [5.577, 11.438, 10.292], [5.827, 4.41, 6.782], [3.177, 9.344, 8.196], [5.125, 6.379, 11.664], [13.479, 10.058, 13.916], [1.474, 5.037, 1.434], [0.587, 2.267, 6.53], [3.233, 6.125, 2.649], [14.05, 11.101, 7.397], [4.045, 12.847, 6.945], [1.853, 6.259, 8.123], [3.436, 7.984, 11.641], [1.616, 1.356, 1.966]]}}, "structure_relaxed_by_dft": {"cubic_cell_side_angstrom": 14.258, "positions_angstrom": {"As": [[6.93, 3.535, 10.254], [9.533, 12.585, 6.216], [0.962, 3.53, 3.193], [10.693, 2.782, 8.264], [5.11, 13.061, 12.138], [3.762, 4.406, 12.104], [12.327, 11.785, 8.908], [10.96, 0.192, 12.373], [12.135, 9.043, 2.918], [1.416, 4.392, 9.336], [2.468, 0.266, 4.009], [6.319, 3.625, 3.17], [8.098, 10.312, 13.123], [0.124, 9.131, 1.801], [7.246, 7.837, 6.305], [14.048, 1.825, 10.237], [11.244, 8.041, 12.192], [4.391, 6.606, 0.63], [9.002, 9.472, 9.933], [12.841, 0.773, 0.587], [1.751, 10.95, 4.61], [12.923, 8.593, 5.234], [12.398, 5.478, 6.758], [6.27, 11.865, 2.264], [6.811, 0.921, 7.24], [1.795, 12.809, 9.962]], "Ge": [[5.238, 11.333, 5.611], [7.283, 7.913, 2.862], [9.472, 10.862, 2.146], [3.712, 11.636, 8.958], [0.984, 9.692, 9.033]], "Se": [[12.295, 3.457, 9.962], [12.235, 1.242, 2.867], [5.796, 7.125, 4.561], [0.766, 5.204, 11.519], [7.165, 4.981, 1.333], [3.824, 2.051, 4.982], [9.669, 9.295, 0.405], [4.511, 13.11, 1.161], [6.328, 1.291, 9.596], [3.933, 10.036, 4.101], [0.995, 10.809, 11.149], [11.582, 13.02, 14.23], [12.858, 3.454, 2.471], [10.502, 10.848, 7.592], [6.247, 6.362, 8.028], [11.336, 5.669, 12.728], [11.166, 2.144, 13.735], [11.619, 13.746, 5.899], [13.224, 14.149, 11.418], [1.077, 8.664, 4.973], [13.627, 8.087, 12.653], [4.201, 11.493, 13.735], [2.655, 8.019, 13.977], [9.483, 11.349, 11.376], [12.945, 6.259, 4.552], [5.189, 2.229, 1.505], [14.153, 7.573, 8.796], [9.061, 2.949, 11.242], [6.498, 10.028, 7.186], [10.102, 6.18, 6.761], [7.843, 3.04, 6.461], [7.976, 8.285, 11.831], [0.543, 2.964, 12.292], [7.412, 1.525, 0.938], [6.32, 13.052, 4.351], [8.326, 9.76, 3.946], [11.601, 11.38, 3.064], [12.206, 14.067, 8.149], [9.775, 5.034, 8.777], [5.881, 3.24, 12.407], [9.144, 4.866, 12.697], [11.129, 8.246, 9.796], [0.654, 0.221, 5.586], [5.835, 8.519, 1.073], [0.898, 11.331, 2.365], [8.613, 13.81, 8.07], [11.84, 3.182, 6.18], [3.641, 3.639, 9.845], [8.854, 6.199, 2.383], [8.072, 1.977, 3.215], [8.35, 12.82, 1.385], [3.082, 2.013, 7.202], [3.071, 14.158, 11.427], [5.668, 11.633, 10.307], [5.896, 4.406, 6.811], [3.228, 9.394, 8.32], [5.023, 6.474, 11.733], [13.54, 10.045, 13.989], [1.315, 5.246, 1.528], [0.8, 2.289, 6.729], [2.997, 6.481, 2.667], [14.172, 11.159, 7.476], [4.067, 12.886, 6.963], [1.813, 6.397, 8.065], [3.378, 8.133, 11.677], [1.793, 1.57, 2.076]]}}, "run_times": ["melt and quench on a learned NEP in LAMMPS, and an anneal on PET-MAD-S 1.6, 6 runs (97 to 103 atoms): 691 to 1,163 s each on 4 vCPUs (AMD EPYC, Intel Xeon).", "r²SCAN+rVV10 relaxation in VASP, 6 runs (97 to 103 atoms): 729 to 2,267 s each on 16 vCPUs (AMD EPYC, Intel Xeon).", "r²SCAN response to a field in VASP, 2 runs (97 atoms): 2,152 to 2,658 s each on 16 vCPUs (AMD EPYC).", "r²SCAN+rVV10 force constants in VASP, 2 runs (97 atoms): 499 to 750 s each on 16 vCPUs (AMD EPYC, Intel Xeon).", "r²SCAN+rVV10 elastic constants in VASP, 6 runs (97 to 103 atoms): 673 to 1,186 s each on 16 vCPUs (AMD EPYC, Intel Xeon).", "HSE06 levels in VASP, 4 runs (97 to 103 atoms): 145 to 1,583 s each on 16 vCPUs (AMD EPYC, Intel Xeon).", "r²SCAN optical spectrum in VASP, 4 runs (97 to 103 atoms): 398 to 775 s each on 16 vCPUs (AMD EPYC, Intel Xeon).", "r²SCAN response to a field in VASP, with no result, 2 runs: 87 to 113 s each on 16 vCPUs (AMD EPYC, Intel Xeon)."]}